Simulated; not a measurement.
{"formula": "AgNiO2", "space_group": "R-3m", "property": "magnetic ground state among collinear orders", "method": {"name": "r²SCAN+U (U = 2.4 eV on Ni)", "program": "dft", "known_error": "On oxides and halides with a U in our tests, it told rightly whether a magnet has a net moment or is an antiferromagnet in 158 of 184, missed measured ordered moments by 0.3 μB on average, and gave an order to 10 of 11 that really have none. Its competing phases and elements may have used any of our builds. Put on one zero, their energies agreed within 0.13 meV per atom in nine of ten, but about one magnetic run in fifty ended in another state."}, "notes": ["The moments are spins alone, and a site's is that within a sphere whose radius is about 0.4 of its atom's shortest bond.", "The polarisation is averaged over about 0.1 eV."], "caution": "Some of these results are doubtful; see the notes after them.", "values": {"magnetic_order": "ferromagnetic", "kind_of_order_is_decided_in_this_method": false, "net_moment_μB_per_formula_unit": 1.0, "magnetisation_T": 0.25, "spin_polarisation_at_fermi_level_percent": 100, "whole_band_gap_of_the_insulating_spin_eV": 2.39, "list_of_orders": [{"order": "parallel spins", "energy_meV_per_magnetic_atom": 0}, {"order": "spins opposed in none of the Ni–Ni pairs at 2.95 Å, none at 5.09 Å and half at 6.34 Å", "energy_meV_per_magnetic_atom": 11.6}, {"order": "spins opposed in none of the Ni–Ni pairs at 2.95 Å, none at 5.09 Å and all at 6.34 Å", "energy_meV_per_magnetic_atom": 26}, {"order": "spins opposed in 2/3 of the Ni–Ni pairs at 2.95 Å, all at 5.09 Å and 2/3 at 6.34 Å", "energy_meV_per_magnetic_atom": 42}]}, "structure": {"cell": {"a": 2.946, "c": 18.313}, "sites": [["Ag", "3a", 0, 0, 0], ["Ni", "3b", 0, 0, 0.5], ["O", "6c", 0, 0, 0.1124]], "relaxed_in": "r²SCAN+U (U = 2.4 eV on Ni)", "starting_structure": "a calculated one from the Materials Project"}, "ground_state": {"method": "r²SCAN+U", "program": "dft", "energy_above_hull_meV_per_atom": 0}, "notes_on_the_results": {"notes": ["By their coarse meshes of k-points, the list's energies can be several meV off.", "The crystal's relaxation began in space group C2/m with 4 atoms in the primitive cell, and ended within 0.03 Å of the higher symmetry of space group R-3m.", "This is the lowest state found from 18 collinear starts. The list's distances and energies, per Ni, are from rougher runs with fewer k-points, on the structure relaxed from parallel spins. With the two compared states relaxed and with the full k-points, the best other state (spins opposed in 2/3 of the pairs at 2.95 Å, none at 5.09 Å and 2/3 at 6.34 Å) lies 4.1 meV per Ni higher. That state (spins opposed in 2/3 of the pairs at 2.95 Å, none at 5.09 Å and 2/3 at 6.34 Å) was relaxed from the starting structure, and keeps the unequal bonds that the first relaxation evened out. The method can wrongly favour parallel spins on even bonds, as it does in LaMnO₃, so the real crystal may be in that state. The list leaves out further states, from +45 up.", "The electrons with a U may settle in several states, and this is the lowest that a search found in this cell.", "It is a half-metal, with its gap in the minority spin.", "The crystal comes out as a metal with its U, which suits insulators: a U favours moments, and an order of charges or orbitals that would open a gap can be missed."]}}